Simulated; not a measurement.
{"formula": "V0.65Ti0.35O2", "space_group": "Pnma", "property": "random alloy", "of": {"alloy": "V1-xTixO2", "x": 0.35}, "method": {"name": "r²SCAN+U (U = 1 eV on V and 1.4 eV on Ti) on a special quasirandom cell of 60 atoms, at 0 K and without the entropy of mixing; the gap is HSE06's without spin–orbit coupling, from that cell's highest filled level to its lowest empty one", "program": "The DFT code, and icet 4.0 for the arrangement", "known_error": "We have no test on such alloys, and in our tests on seven alloys with a gap and no moments, whose interaction parameters were between 0 and 0.25 eV, those lay 0.03 eV from measured or fitted values on average, usually above."}, "notes": ["r²SCAN+U can choose the wrong magnetic order for an end member, or give one to a crystal that really has none.", "The distances are means over each shared site's 6 nearest atoms.", "The formation energy is relative to V's fitted energy, Ti's fitted energy and O₂'s fitted energy.", "The TiO₂ on the hull lies 8 meV per atom below its usual form, which is in space group P4_2/mnm (COD 9001681)."], "caution": "Some of these results are doubtful; see the notes after them.", "structure": {"cell": {"a": 9.213, "b": 2.974, "c": 4.792}, "sites": [[{"V": 0.65, "Ti": 0.35}, "4c", 0.136, 0.25, 0.0783], ["O", "4c", 0.2657, 0.25, 0.3651], ["O", "4c", 0.4768, 0.25, 0.7076]], "relaxed_in": "r²SCAN+U", "starting_structure": "one between the relaxed VO2 and TiO2, both begun in the structure of VO2, which is a measured one from the Crystallography Open Database"}, "values": {"band_gap_eV": null, "mixing_energy_meV_per_atom": -2.2, "interaction_parameter_eV_per_shared_site": -0.029, "formation_energy_eV_per_atom": -2.687, "net_spin_moment_μB_per_atom": 0.22, "mean_sizes_of_spin_moments_in_atomic_spheres_μB": {"V": 0.79}, "density_g_per_cm3": 4.14, "volume_Å3_per_atom": 10.94, "volume_above_vegards_law_percent": 0.0, "mean_nearest_neighbour_distances_Å": {"V–O": 1.94, "Ti–O": 1.97}}, "ground_state": {"method": "r²SCAN+U", "program": "dft", "energy_above_hull_meV_per_atom": 71}, "notes_on_the_results": {"notes": ["Its gap in HSE06 has no value. The search for its band edges didn't finish, so the semilocal gap too is only that on its mesh of k-points.", "Among measured and predicted phases the hull is of VO2 (P2_1/c) and TiO2 (I4_1/amd), and lies 73 meV per atom below the end members in this structure, from which the mixing energy is taken.", "The cell's spins were started in the ferromagnetic order that was found for VO2, with its ions' orbitals filled as in the end members. No other start was tried, so a lower state may exist, and a real alloy's spins may be disordered. The mixing energy is taken from each end member's own lowest state, which for TiO2 has no moments.", "A U can give moments to a compound with one d electron that really has none, as it does the metal SrVO₃, and VO₂, whose ions really pair. An end member here has similarly small moments, so the alloy's values may share that doubt.", "The structure is the supercell's average, in VO2's symmetry, and the atoms lie up to 0.11 Å from its sites. A learned potential took the relaxation's first steps, and DFT finished it."]}, "run_times": {"this_property": ["r²SCAN+U single point, 29 runs (12 atoms): from 8 s (36 k-points, spin-polarised, light settings) to 39 s (216 k-points, spin-polarised, light settings) on 4 vCPUs (AMD EPYC), summing to 8.5 min.", "r²SCAN+U single point, 22 runs (spin-polarised): from 7 s (24 atoms, 80 k-points, light settings) to 41 s (12 atoms, 704 k-points) on 16 vCPUs (AMD EPYC), summing to 6.1 min.", "r²SCAN+U single point (60 atoms, 175 k-points, spin-polarised): 12 min on 32 vCPUs (AMD EPYC).", "r²SCAN+U search for the lowest filling of the orbitals, 4 runs (12 atoms, 30 k-points, spin-polarised, light settings): 10 s to 2.8 min each on 4 vCPUs (AMD EPYC), summing to 3.8 min.", "r²SCAN+U relaxation, 5 runs (spin-polarised): from 15 s (12 atoms, 140 k-points, 10 steps) to 13 min (60 atoms, 60 k-points, 6 steps) on 16 vCPUs (AMD EPYC), summing to 15 min.", "r²SCAN+U relaxation (12 atoms, 64 k-points, 6 steps): 11 s on 4 vCPUs (AMD EPYC).", "r²SCAN+U single point with band energies, 7 runs (12 atoms): from 7 s (270 k-points, bands at 99 k-points) to 32 s (704 k-points, bands at 484 k-points, spin-polarised) on 16 vCPUs, summing to 2.1 min.", "r²SCAN+U single point with band energies, 2 runs (12 atoms, 270 k-points): 10 s (bands at 7 k-points) and 11 s (bands at 12 k-points) on 4 vCPUs (AMD EPYC).", "The learned potential PET-MAD, first guess at the structure, which DFT may not use (12 atoms): 11 s on 4 vCPUs (AMD EPYC).", "The learned potential PET-OMat, relaxations of the shaken end members, with the choice of their supercell (60 atoms): 34 s on 4 vCPUs (AMD EPYC).", "icet and the learned potential PET-OMat, search for a special quasirandom structure, and its relaxation to start DFT from (60 atoms): 45 s on 4 vCPUs (AMD EPYC).", "r²SCAN+U relaxation, with its SCF unconverged (60 atoms, 60 k-points, spin-polarised): 34 min on 16 vCPUs (AMD EPYC).", "r²SCAN+U relaxation, unconverged (60 atoms, 60 k-points, spin-polarised, 6 steps): 77 min on 32 vCPUs (AMD EPYC).", "r²SCAN+U relaxation, unconverged (60 atoms, 60 k-points, spin-polarised, 6 steps): 25 min on 16 vCPUs (AMD EPYC).", "r²SCAN+U single point with band energies, with its SCF unconverged, 2 runs (60 atoms, 175 k-points, bands at 155 k-points, spin-polarised): 58 to 92 min each on 32 vCPUs (AMD EPYC).", "r²SCAN+U single point with band energies, out of memory (60 atoms, 175 k-points, bands at 155 k-points, spin-polarised): 19 s on 32 vCPUs (AMD EPYC).", "Together these used 151 vCPU-hours.", "Its runs, timed or not, include those on its pure end members."]}}